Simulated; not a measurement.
{"formula": "C8H22Br2Si3", "space_group": "C2/c", "property": "electric field gradients and quadrupole couplings", "method": {"name": "r²SCAN+rVV10", "program": "dft", "known_error": "In our tests on 74 crystals, 83 quadrupole couplings of various elements lay typically 10% from the measured ones, and within 25% four times in five, though small ones can be far off."}, "notes": ["The gradients are for atoms at rest. Vzz is the tensor's principal value of largest size. A coupling is the size of eQVzz/h, for the isotope's tabulated quadrupole moment Q (Stone, IAEA, INDC(NDS)-0833, 2021). A site's number counts its element's sites in the structure's order.", "Our tests had no ²H. Where water or a CH₃, NH₃ or NH₄ group turns, a measured coupling is an average, and can be far smaller.", "The remaining notes are on the crystal's structure and ground state.", "In a crystal of molecules, the gap in r²SCAN+rVV10 was typically 35 to 45% narrower than by G₀W₀ in our tests."], "caution": "Some of these results are doubtful; see the notes after them.", "values": {"sites": {"Si1": {"Vzz_1e21_V_per_m2": -2.22, "asymmetry": 0.98}, "Si2": {"Vzz_1e21_V_per_m2": 1.38, "asymmetry": 0.36}, "C1": {"Vzz_1e21_V_per_m2": 5.18, "asymmetry": 0.24}, "C2": {"Vzz_1e21_V_per_m2": -0.96, "asymmetry": 0.28}, "C3": {"Vzz_1e21_V_per_m2": -0.91, "asymmetry": 0.21}, "C4": {"Vzz_1e21_V_per_m2": -0.85, "asymmetry": 0.13}, "H1": {"Vzz_1e21_V_per_m2": 2.82, "asymmetry": 0.07, "isotope": "2H", "quadrupole_coupling_size_MHz": 0.195, "highest_NQR_line_MHz": 0.149}, "H2": {"Vzz_1e21_V_per_m2": 2.78, "asymmetry": 0.07, "isotope": "2H", "quadrupole_coupling_size_MHz": 0.192, "highest_NQR_line_MHz": 0.147}, "H3": {"Vzz_1e21_V_per_m2": 2.85, "asymmetry": 0.02, "isotope": "2H", "quadrupole_coupling_size_MHz": 0.197, "highest_NQR_line_MHz": 0.149}, "H4": {"Vzz_1e21_V_per_m2": 2.88, "asymmetry": 0.02, "isotope": "2H", "quadrupole_coupling_size_MHz": 0.199, "highest_NQR_line_MHz": 0.15}, "H5": {"Vzz_1e21_V_per_m2": 2.83, "asymmetry": 0.03, "isotope": "2H", "quadrupole_coupling_size_MHz": 0.196, "highest_NQR_line_MHz": 0.148}, "H6": {"Vzz_1e21_V_per_m2": 2.89, "asymmetry": 0.03, "isotope": "2H", "quadrupole_coupling_size_MHz": 0.199, "highest_NQR_line_MHz": 0.151}, "H7": {"Vzz_1e21_V_per_m2": 2.84, "asymmetry": 0.02, "isotope": "2H", "quadrupole_coupling_size_MHz": 0.197, "highest_NQR_line_MHz": 0.148}, "H8": {"Vzz_1e21_V_per_m2": 2.86, "asymmetry": 0.03, "isotope": "2H", "quadrupole_coupling_size_MHz": 0.198, "highest_NQR_line_MHz": 0.15}, "H9": {"Vzz_1e21_V_per_m2": 2.84, "asymmetry": 0.03, "isotope": "2H", "quadrupole_coupling_size_MHz": 0.196, "highest_NQR_line_MHz": 0.148}, "H10": {"Vzz_1e21_V_per_m2": 2.87, "asymmetry": 0.02, "isotope": "2H", "quadrupole_coupling_size_MHz": 0.198, "highest_NQR_line_MHz": 0.15}, "H11": {"Vzz_1e21_V_per_m2": 2.83, "asymmetry": 0.02, "isotope": "2H", "quadrupole_coupling_size_MHz": 0.195, "highest_NQR_line_MHz": 0.148}, "Br": {"Vzz_1e21_V_per_m2": 72.0, "asymmetry": 0.02, "Vzz_axis": "towards a neighbouring C", "isotope": "79Br", "quadrupole_coupling_size_MHz": 537, "highest_NQR_line_MHz": 269}}}, "structure": {"cell": {"a": 17.153, "b": 7.749, "c": 11.953, "beta": 109.41}, "sites": [["Si", "4e", 0, 0.227, 0.25], ["Si", "8f", 0.1175, 0.0543, 0.272], ["C", "8f", 0.0105, 0.3744, 0.3801], ["C", "8f", 0.0797, 0.1258, 0.6614], ["C", "8f", 0.1602, 0.034, 0.9263], ["C", "8f", 0.2, 0.1803, 0.237], ["H", "8f", 0.01, 0.3075, 0.4599], ["H", "8f", 0.037, 0.4743, 0.1411], ["H", "8f", 0.0314, 0.202, 0.679], ["H", "8f", 0.0542, 0.073, 0.5718], ["H", "8f", 0.1301, 0.213, 0.6628], ["H", "8f", 0.1136, 0.1049, 0.9517], ["H", "8f", 0.1763, 0.2465, 0.1516], ["H", "8f", 0.1846, 0.0694, 0.4907], ["H", "8f", 0.2106, 0.1238, 0.932], ["H", "8f", 0.2257, 0.2775, 0.3055], ["H", "8f", 0.2501, 0.0947, 0.2343], ["Br", "8f", 0.1171, 0.5002, 0.9279]], "relaxed_in": "r²SCAN+rVV10", "starting_structure": "a measured one from the Crystallography Open Database"}, "ground_state": {"method": "r²SCAN+rVV10", "program": "dft", "energy_above_hull_meV_per_atom": 124, "magnetic_order": "none"}, "notes_on_the_results": {"notes": ["Among the atoms of Br, Vzz lies along 2 different directions.", "By Löwdin's projections, Br's p orbital along the axis of Vzz holds 1.24 electrons, and the two across it 1.97 each on average. These counts move charge from anions to cations, so they compare only between sites with like neighbours, and to about 0.03 electron. In our tests such counts followed large changes of a gradient, but not always those of about 10%.", "Where the asymmetry is near 1, Vzz's sign and axis say little.", "The remaining notes are on the crystal's structure and ground state.", "Its volume ends 7% smaller than in the measured structure from which it began. The calculation leaves out thermal and zero-point expansion."]}, "run_times": {"this_property": ["r²SCAN+rVV10 single point with electric field gradients (70 atoms, 72 k-points): 19 s on 16 vCPUs (AMD EPYC).", "r²SCAN+rVV10 single point (70 atoms, 72 k-points): 28 s on 16 vCPUs (AMD EPYC).", "Together these used 13 vCPU-minutes."]}}